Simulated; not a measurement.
{"formula": "Si19Te8", "space_group": "R3c", "property": "electric field gradients and quadrupole couplings", "method": {"name": "r²SCAN", "program": "dft", "known_error": "In our tests on 74 crystals, 83 quadrupole couplings of various elements lay typically 10% from the measured ones, and within 25% four times in five, though small ones can be far off."}, "notes": ["The gradients are for atoms at rest. Vzz is the tensor's principal value of largest size. A site's number counts its element's sites in the structure's order.", "Spin–orbit coupling is left out, which can move the gradients at and beside Te. In our tests it moved some heavy elements' by next to nothing, and Bi's in Bi₂Se₃ by over half."], "caution": "The crystal's structure or ground state is in some doubt; see the notes after the results.", "values": {"sites": {"Si1": {"Vzz_1e21_V_per_m2": 4.42, "asymmetry": 0.0, "Vzz_axis": "along c (towards a neighbouring Te)"}, "Si2": {"Vzz_1e21_V_per_m2": -0.88, "asymmetry": 0.63, "Vzz_axis": "at 27° to its shortest bond (to Si)"}, "Si3": {"Vzz_1e21_V_per_m2": 7.07, "asymmetry": 0.13, "Vzz_axis": "at right angles to c"}, "Si4": {"Vzz_1e21_V_per_m2": 4.19, "asymmetry": 0.25, "Vzz_axis": "at 80° to its shortest bond (to Si)"}, "Si5": {"Vzz_1e21_V_per_m2": 5.56, "asymmetry": 0.14, "Vzz_axis": "towards a neighbouring Te"}, "Si6": {"Vzz_1e21_V_per_m2": 4.97, "asymmetry": 0.33, "Vzz_axis": "towards a neighbouring Te"}, "Si7": {"Vzz_1e21_V_per_m2": 6.58, "asymmetry": 0.14, "Vzz_axis": "at 83° to its shortest bond (to Si)"}, "Te1": {"Vzz_1e21_V_per_m2": 23.4, "asymmetry": 0.0}, "Te2": {"Vzz_1e21_V_per_m2": -23.5, "asymmetry": 0.0}, "Te3": {"Vzz_1e21_V_per_m2": 32.7, "asymmetry": 0.54}, "Te4": {"Vzz_1e21_V_per_m2": -29.0, "asymmetry": 0.53}}}, "structure": {"cell": {"a": 14.855, "c": 18.418}, "sites": [["Si", "6a", 0, 0, 0], ["Si", "18b", 0.0089, 0.2475, 0.3937], ["Si", "18b", 0.0583, 0.4876, 0.7486], ["Si", "18b", 0.0887, 0.1819, 0.4748], ["Si", "18b", 0.1063, 0.5477, 0.366], ["Si", "18b", 0.1531, 0.4189, 0.3789], ["Si", "18b", 0.1765, 0.4875, 0.947], ["Te", "6a", 0, 0, 0.1409], ["Te", "6a", 0, 0, 0.3292], ["Te", "18b", 0.0868, 0.4113, 0.5638], ["Te", "18b", 0.2028, 0.4182, 0.7474]], "relaxed_in": "r²SCAN", "starting_structure": "a calculated one from the Alexandria database"}, "ground_state": {"method": "r²SCAN", "program": "dft", "energy_above_hull_meV_per_atom": 109, "magnetic_order": "none"}, "notes_on_the_results": {"notes": ["By Löwdin's projections, Si3's p orbital along the axis of Vzz holds 0.77 electrons, and the two across it 0.93 each on average; Si5's p orbital along the axis of Vzz holds 0.81 electrons, and the two across it 0.95 each on average; Si7's p orbital along the axis of Vzz holds 0.76 electrons, and the two across it 0.94 each on average. These counts move charge from anions to cations, so they compare only between sites with like neighbours, and to about 0.03 electron. In our tests an imbalance of under 0.2 electron followed the gradient poorly.", "The remaining notes are on the crystal's structure and ground state.", "Without spin–orbit coupling, a narrow gap in r²SCAN of a compound of Sb, Te, Hg or Tl can be too wide as well as too narrow."]}, "run_times": {"this_property": ["r²SCAN single point with electric field gradients (54 atoms, 32 k-points): 35 s on 16 vCPUs (AMD EPYC).", "r²SCAN single point (54 atoms, 32 k-points): 41 s on 16 vCPUs (AMD EPYC).", "Together these used 20 vCPU-minutes."]}}